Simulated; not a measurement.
{"formula": "LaTiNbO6", "space_group": "P-31c", "property": "orbital make-up of the electronic states", "method": {"name": "r²SCAN, with Löwdin's projections of the states", "program": "our DFT code", "known_error": "In our tests on 61 crystals, our DFT code and VASP agreed within 0.05 eV on a centre and 1 point on a share nine times in ten, but another choice of orbitals often changes a share by 10 to 60% of itself, and typically moves a centre by 0.1 eV, or by 0.3 for an early metal's d and 0.7 for a metal's p."}, "notes": ["Our DFT code projects the states on free atoms' orbitals, made orthogonal by Löwdin's method, and our own script averages over energy, so counts and shares are approximate.", "A shell's centre is the mean energy of the middle 80% of its filled states, over all its element's atoms, and its marks are the means around their 10% and 90% points. Its count includes its share of the bonds, so a formally empty shell has one too.", "What a shell has below the lowest energy that is counted, as in the 2s bands of N, O and F, is left out, so its count can be short.", "Energies are from the valence-band top, and states are counted down to −12 eV. A shell may have gaps between its marks, so its centre is a mean and needn't be a level. Weight in a distant band can pull a mark far out, and the centre too.", "The shares of the highest filled and the lowest empty state are means over any states that are degenerate with them. Those within 0.3 eV can differ, since a flatter band nearby can outweigh that state.", "The rest of the states lies in shells that aren't named, such as most elements' outer s, or in no orbital, as between the atoms. Most metals' empty p shells aren't projected on, so their neighbours' counts and shares take in part of that weight.", "The d shell of La is wide enough to take in part of the neighbours' states, so its weight in the filled states can be too high.", "The f shell of La is empty in the free atom, so its count is mixed in from other states, and its weight in the filled states depends much on the projection.", "r²SCAN puts the empty f levels of La too low, so their share of the lowest empty states can be too high.", "The remaining notes are on the crystal's structure and ground state.", "In a wide-gap oxide of Ti, V, Nb, Ta, Mo or W, the gap in r²SCAN is typically 0 to 15% below the measured edge of absorption, by our tests."], "structure": {"cell": {"a": 5.216, "c": 10.322}, "sites": [["La", "2b", 0, 0, 0], ["Ti", "2c", "1/3", "2/3", 0.25], ["Nb", "2d", "2/3", "1/3", 0.25], ["O", "12i", 0.0035, 0.3758, 0.1444]], "relaxed_in": "r²SCAN", "starting_structure": "a calculated one from the Alexandria database"}, "values": {"filled_shells": {"La 5d": {"electrons_per_atom": 1.0, "centre_eV": -2.58, "lower_mark_eV": -3.9, "upper_mark_eV": -0.7}, "La 4f": {"electrons_per_atom": 0.2, "centre_eV": -1.48, "lower_mark_eV": -3.2, "upper_mark_eV": -0.4}, "Ti 3d": {"electrons_per_atom": 1.9, "centre_eV": -2.87, "lower_mark_eV": -3.9, "upper_mark_eV": -1.3}, "Nb 4d": {"electrons_per_atom": 2.5, "centre_eV": -3.46, "lower_mark_eV": -4.0, "upper_mark_eV": -1.7}, "O 2p": {"electrons_per_atom": 4.8, "centre_eV": -1.88, "lower_mark_eV": -3.8, "upper_mark_eV": -0.4}}, "shares_within_0.3_eV_of_the_valence_band_top_percent": {"O 2p": 95, "La 5d": 1, "La 4f": 1, "Ti 3d": 1, "the rest": 3}, "shares_within_0.3_eV_of_the_conduction_band_bottom_percent": {"Ti 3d": 62, "Nb 4d": 19, "O 2p": 12, "La 5d": 2, "La 4f": 2, "the rest": 2}, "shares_of_the_highest_filled_state_percent": {"O 2p": 93, "La 4f": 2, "the rest": 5}, "shares_of_the_lowest_empty_state_percent": {"Ti 3d": 52, "Nb 4d": 22, "O 2p": 16, "La 4f": 3, "La 5d": 2, "the rest": 4}}, "ground_state": {"method": "r²SCAN", "program": "our DFT code", "energy_above_hull_meV_per_atom": 23, "magnetic_order": "none"}, "notes_on_the_results": {"notes": ["The remaining notes are on the crystal's structure and ground state.", "The crystal lies 23 meV per atom above another structure of this formula, one from the Materials Project in space group Pna2_1."]}, "run_times": {"this_property": ["Our DFT code, r²SCAN single point with density of states (18 atoms, 108 k-points, 864-point k-mesh for the density of states): 21 s on 16 vCPUs (AMD EPYC)."]}}